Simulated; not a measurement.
{"formula": "FeGe2", "space_group": "I4/mcm", "property": "magnetocrystalline anisotropy and orbital moments", "method": {"name": "r²SCAN with spin–orbit coupling, in the projected form, by second variation, summed by tetrahedra", "program": "dft", "known_error": "On 20 ferromagnetic metals in our tests, given their measured structures and orders, it had the measured easy direction for 16 and the anisotropy constant within a factor of two for 10, but another order can reverse its sign. r²SCAN has no unique form for spins that can tilt. On 60 random magnets with small cells, in the DFT code but with smearing, older PAW data and coarser k-meshes, the spin–orbit part in its multicollinear form, which we trust less, differed from the projected form's by a median of 21%, and had the other sign for 6. In the projected form, second variation came within 10% of self-consistent runs for 56 of the 58 of those that had both."}, "notes": ["The anisotropy is for 0 K, and includes the dipolar energy. We haven't tested the orbital moments against measurements.", "The remaining notes are on the crystal's structure and ground state.", "r²SCAN puts the magnetic metals Cr, Fe and Co too low in energy beside many of their compounds, so one that has been made can seem unstable, most of all where that element is among its competing phases.", "r²SCAN can give a metal moments that are too large, or that the real one lacks, and can choose the wrong order."], "structure": {"cell": {"a": 5.911, "c": 4.918}, "sites": [["Fe", "4a", 0, 0, 0.25], ["Ge", "8h", 0.1547, 0.6547, 0]], "relaxed_in": "r²SCAN", "starting_structure": "a calculated one from the Materials Project"}, "values": {"anisotropy_constant_MJ_per_m3": -0.27, "anisotropy_energy_meV_per_magnetic_atom": -0.071, "easy_plane_at_right_angles_to": "c", "direction_is_clear_of_the_k_point_error": true, "orbital_moments_μB": {"spins along c": {"Fe": 0.045}, "spins along a": {"Fe": 0.054}}}, "measured": ["The measured direction of the moments is in the basal plane (quoted by Mason et al., arXiv:cond-mat/9610009, 1996).", "A measured direction is that of the real order, which may not be the calculated one, and can change with temperature."], "ground_state": {"method": "r²SCAN", "program": "dft", "energy_above_hull_meV_per_atom": 130, "magnetic_order": "antiferromagnetic"}, "notes_on_the_results": {"notes": ["In the calculated order, spins are parallel out to 2.46 Å, and opposed in all of the Fe–Fe pairs at 4.18 Å and in all at 4.85 Å. The real crystal's pattern can be another.", "Spin–orbit coupling is added to the collinear state by second variation. In r²SCAN the spin moments within atomic spheres are Fe ±2.08 μB.", "The spins lie in the plane at right angles to c. Along c they cost 0.071 meV per magnetic atom more, so K = −0.266 MJ/m³, to within about 0.014 from the k-points and how they are summed.", "In meV per magnetic atom, the energy along a less that along c is made of −0.122 from spin–orbit coupling in second variation with smearing, −0.002 from removing the smearing and +0.053 from the dipolar fields between the atoms (without a sample's shape). Half the change in each element's spin–orbit energy is Fe −0.147, Ge +0.025. That splits what two elements cause together equally between them, and would add up to the first part if second order were exact.", "Orbital moments are means over a site's atoms, projected on orthogonalised (Löwdin) atomic orbitals, in second variation, and positive where parallel to the atom's spin.", "The dipolar part is summed over the spin density of the run without spin–orbit coupling. It leaves out each atom's field on itself, taking an atom to be all the points that lie nearest to it.", "In its projected form, r²SCAN sees the spin density only along the direction that is being tested, so a tilt of the spins away from that direction has no exchange field.", "The finest k-mesh has 2,000 points. The directions' energies are summed on it by tetrahedra, which have no smearing but converge more slowly with the k-mesh. The density, the spin and orbital moments and the elements' shares have a Gaussian smearing of 0.1 eV. The PAW data and the cutoff, of 561 eV, are the defaults of the DFT code."]}, "run_times": {"this_property": ["r²SCAN single point (12 atoms, 250 k-points, spin-polarised): 31 s on 4 vCPUs (Intel Xeon).", "NumPy and SciPy, dipolar sum over the spin density: 8 s on 4 vCPUs (Intel Xeon).", "r²SCAN single point with force-theorem magnetic anisotropy, continued from the converged state (12 atoms, 250 k-points, 2,000-point k-mesh for the non-self-consistent bands, spin-polarised): 5.7 min on 4 vCPUs (Intel Xeon).", "Together these used 25 vCPU-minutes."]}}